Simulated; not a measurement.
{"title": "On amorphous GaF₃, one Ga atom takes 3 CH₃ in exchange for the surface's halide", "sort": "ligand exchange", "process": "A model of a step in thermal atomic layer etching. Materials and reagents are varied systematically, so this pair needn't be a known or workable etch.", "surface": "amorphous GaF₃. The reacting atom is one of the top Ga atoms, chosen for its low coordination. It starts with 5 F as neighbours, of which 1 F is terminal.", "notation": "Each energy is that of its equation's right side less the left, so it's negative where energy is released. What isn't in square brackets is a gas.", "series": [{"series": "On fluorides and fluorinated surfaces, a metal atom takes 3 CH₃ in exchange for the surface's halide", "what_changes": "the surface", "here": "amorphous GaF₃"}, {"series": "On surfaces of GaF₃, a metal atom takes 3 CH₃ in exchange for the surface's halide", "what_changes": "the face or the site", "here": "amorphous GaF₃"}, {"series": "On amorphous GaF₃, one Ga atom takes 3 of an anionic ligand in exchange for the surface's halide", "what_changes": "the ligand", "here": "CH₃"}, {"series": "On amorphous GaF₃, one Ga atom takes one CH₃ after another", "what_changes": "their number", "here": 3}, {"series": "On fluorides and fluorinated surfaces, a metal atom takes as many CH₃ as its valence", "what_changes": "the surface", "here": "amorphous GaF₃"}], "method": {"slab": "The slab is the lowest of 16 melts that were quenched within about 25 ps by the learned potential PET-MAD with D3(BJ). Both its sides were relaxed in r²SCAN+rVV10 before its lowest atoms were held. For this record DFT relaxed all but the 37 held atoms of the slab's 96 (Ga₂₄F₇₂), in a periodic cell of 11.80 by 11.80 Å at 90° (1.39 nm²) that is 30 Å high.", "dft": "Plane-wave PAW DFT in our DFT code, with a cutoff of 570 eV (around which the plane waves fade out), the Γ point alone, Gaussian smearing of 0.02 eV and a dipole correction. Each gas is one molecule in a box, at the same cutoff. Structures were converged on r²SCAN+rVV10's own forces, to 0.03 eV/Å unless a doubt says otherwise, by our optimiser, in which a learned potential only chooses the next point. Each energy is then a single point with a search for lower electronic states, magnetic ones included. The values in HSE06-D3(BJ), rev-vdW-DF2, RPBE and ωB97M-V are such single points on r²SCAN+rVV10's structures, and not those methods' own minima or saddles. RPBE has no dispersion term, so can put a state that dispersion binds, as it does a large adsorbed molecule, far too high.", "search": "Each changed surface was searched with the potential PET-MAD-S 1.6, learned from r²SCAN without spin, with D3(BJ) added, in 432 to 672 relaxations from random starts, short hot dynamics, ligands placed anew and hops of anions. Only forms in which every ligand is whole and bonded to the reacting atom, and no other metal atom has moved by over 1.6 Å, were counted. Those counts include a deeper search, from new starts and with more moves of anions, for the surface with 2 CH₃ on its Ga atom and 2 F fewer, the surface with 3 CH₃ on its Ga atom and 3 F fewer and the surface without its Ga atom and 3 F. The vacancy was also searched without the limit on moves. More starts were then made from these states' forms and their relatives' (with other ligands, or more or fewer, on this slab or a like one), and most were first relaxed and ranked with a second learned potential. Such a start led DFT to the given form of [the surface with 2 CH₃ on its Ga atom and 2 F fewer]. This record's counts and times leave out that ranking, and the starts that weren't kept. Molecules' shapes and spins were searched with the learned potential OrbMol-v2. DFT relaxed the lowest one or few of each, and its own lowest is given. A lower form may exist."}, "known_errors": ["This sort missed our check against the temperatures at which chlorosilanes and TiCl₄ begin to etch fluoride powders, which tests only an order. Over 17 cases, the energy of an atom's whole removal from one flat face in r²SCAN+rVV10 put 28 of 38 like pairs (74%) in the measured order, where the mark was 75% and chance gives 50%. Those cases rest on seven slabs, and no other ligand or sort of surface was tested.", "A search with twice the effort and another seed led DFT to a form of one of the changed surfaces over 0.1 eV lower in 11 of 46 repeated cases (by up to 1.33 eV). Those repeats were made without any deeper search. On halides, slabs with 1.5 to 2.1 times the atoms changed 12 cases' energies by 0.076 eV on average (2.1% of their mean size), and by at most 0.22. VASP, on the same structures and where it found the same total moments, changed 26 cases' energies by 0.035 eV on average (1.3% of their mean size), and by at most 0.18. A finer k-mesh changed 24 cases' energies by 0.007 eV on average (0.2% of their mean size), and by at most 0.08.", "With two or more ligands on the atom, one search alone can miss a far lower form. ", "Molecules and crystals passed our check of the changes between like cases, against measured or tabulated enthalpies, which include the vibrations that these energies lack. r²SCAN+rVV10's mean errors, with their shares of the enthalpies' mean size, were 0.17 eV (5%) for 19 sublimations of halides, 0.10 eV (9%) for 13 gaseous dimers and adducts, 0.31 eV (33%) for 9 gas reactions that each exchange two to four F for Cl (half of it from InF₃ alone) and 0.33 eV (35%) for 4 reactions that form gaseous acetylacetonates. In the first two groups its values mostly lie above the enthalpies. On r²SCAN+rVV10's structures the four shares were 4, 8, 50 and 52% in HSE06-D3(BJ); 11, 10, 39 and 46% in rev-vdW-DF2; 43, 42, 41 and 53% in RPBE; 4, 5, 35 and 24% in ωB97M-V.", "Energies are electronic ones, extrapolated to no smearing, with no zero-point, thermal or entropy terms and no spin–orbit coupling. They hold for this slab and coverage, and the slab's size wasn't varied for this case.", "These are differences between minima. No barrier was calculated, nor any decomposition of the ligands, and each gas is the one written molecule, though some would condense or form larger ones."], "doubts": ["An amorphous surface has many unlike sites, and this is one site of one small model."], "values": [{"quantity": "energy to take up the last ligand from its acid", "definition": "[the surface with 2 CH₃ on its Ga atom and 2 F fewer] + CH₄ → [the surface with 3 CH₃ on its Ga atom and 3 F fewer] + HF", "eV": {"r²SCAN+rVV10": 1.9, "HSE06-D3(BJ)": 1.47, "rev-vdW-DF2": 1.48, "RPBE": 1.14, "ωB97M-V": 1.77}, "agreement": "The 4 methods with dispersion agree on the sign, and span 0.43 eV, or 23% of r²SCAN+rVV10's value. RPBE, without dispersion, has the same sign as r²SCAN+rVV10."}, {"quantity": "energy for the atom to leave with its ligands", "definition": "[the surface with 3 CH₃ on its Ga atom and 3 F fewer] → [the surface without its Ga atom and 3 F] + Ga(CH₃)₃", "eV": {"r²SCAN+rVV10": 1.99, "HSE06-D3(BJ)": 1.98, "rev-vdW-DF2": 1.95, "RPBE": 1.4, "ωB97M-V": 1.97}, "agreement": "The 4 methods with dispersion agree on the sign, and span 0.04 eV, or 2% of r²SCAN+rVV10's value. RPBE, without dispersion, has the same sign as r²SCAN+rVV10."}, {"quantity": "energy for the atom to leave as its plain halide", "definition": "[the starting surface] → [the surface without its Ga atom and 3 F] + GaF₃", "eV": {"r²SCAN+rVV10": 3.1, "HSE06-D3(BJ)": 2.78, "rev-vdW-DF2": 2.46, "RPBE": 1.69, "ωB97M-V": 2.98}, "agreement": "The 4 methods with dispersion agree on the sign, and span 0.64 eV, or 21% of r²SCAN+rVV10's value. RPBE, without dispersion, has the same sign as r²SCAN+rVV10."}, {"quantity": "energy of the whole removal from this site", "definition": "[the starting surface] + 3 CH₄ → [the surface without its Ga atom and 3 F] + Ga(CH₃)₃ + 3 HF", "eV": {"r²SCAN+rVV10": 6.14, "HSE06-D3(BJ)": 5.47, "rev-vdW-DF2": 5.3, "RPBE": 4.55, "ωB97M-V": 5.79}, "agreement": "The 4 methods with dispersion agree on the sign, and span 0.84 eV, or 14% of r²SCAN+rVV10's value. RPBE, without dispersion, has the same sign as r²SCAN+rVV10."}, {"quantity": "energy of the vacancy's healing", "definition": "[the surface without its Ga atom and 3 F] → [the surface without its Ga atom and 3 F, with its other metal atoms free to change sites]", "eV": {"HSE06-D3(BJ)": 0.04, "rev-vdW-DF2": -0.03, "RPBE": 0.35}}, {"quantity": "dimerisation energy of the product", "definition": "2 Ga(CH₃)₃ → (Ga(CH₃)₃)₂", "eV": {"r²SCAN+rVV10": -0.46, "HSE06-D3(BJ)": -0.32, "rev-vdW-DF2": -0.25, "RPBE": 0.3, "ωB97M-V": -0.3}, "agreement": "The 4 methods with dispersion agree on the sign, and span 0.21 eV, or 46% of r²SCAN+rVV10's value. RPBE, without dispersion, has the opposite sign to r²SCAN+rVV10."}, {"quantity": "energy to take up the last ligand from another reagent", "definition": "[the surface with 2 CH₃ on its Ga atom and 2 F fewer] + Al(CH₃)₃ → [the surface with 3 CH₃ on its Ga atom and 3 F fewer] + AlF(CH₃)₂", "eV": {"r²SCAN+rVV10": -0.27, "HSE06-D3(BJ)": -0.57, "rev-vdW-DF2": -0.62, "RPBE": -0.92, "ωB97M-V": -0.35}, "agreement": "The 4 methods with dispersion agree on the sign, and span 0.35 eV, or 130% of r²SCAN+rVV10's value. RPBE, without dispersion, has the same sign as r²SCAN+rVV10."}, {"quantity": "energy of the whole removal from this site by that reagent", "definition": "[the starting surface] + 3 Al(CH₃)₃ → [the surface without its Ga atom and 3 F] + Ga(CH₃)₃ + 3 AlF(CH₃)₂", "eV": {"r²SCAN+rVV10": -0.37, "HSE06-D3(BJ)": -0.64, "rev-vdW-DF2": -1.01, "RPBE": -1.63, "ωB97M-V": -0.55}, "agreement": "The 4 methods with dispersion agree on the sign, and span 0.64 eV, or 173% of r²SCAN+rVV10's value. RPBE, without dispersion, has the same sign as r²SCAN+rVV10."}], "notes": ["In the search for the surface with 2 CH₃ on its Ga atom and 2 F fewer, the learned potential met a form 0.39 eV below the given one, in which a ligand was no longer bonded to the reacting atom, and which DFT didn't calculate. That form was passed over, so the state may be metastable.", "With 2 CH₃, the Ga atom has moved 3.4 Å from its site, and is already partly removed.", "In the search for the surface with 3 CH₃ on its Ga atom and 3 F fewer, the learned potential met a form 0.91 eV below its own lowest, in which a ligand was no longer bonded to the reacting atom, and which DFT didn't calculate. That form was passed over, so the state may be metastable.", "With 3 CH₃, the Ga atom has moved 2.4 Å from its site, and is already partly removed.", "With 3 CH₃, a ligand is mainly bonded to a neighbouring Ga atom.", "The energies of leaving and removal are to the vacancy at the atom's own site. Adding the energy of healing gives them once its neighbours have moved."], "states": {"about": "All of these are r²SCAN+rVV10's, unless a key names another method. An atom's number is its place in the cell, and a bonded neighbour is any atom within about 1.3 times the sum of the covalent radii. A slab's gap and edges are those of the whole thin slab at its k-points, surface states and underside included, so they aren't the material's own. Where a molecule has no bound empty level, its LUMO is a state of its box. The dipole is the whole cell's, and is positive where its positive end is on top. Numbers differ from state to state. Positions are those of the reacting atom, its ligands and their bonded neighbours, or of the atoms around a vacancy, with the vacuum along +z.", "each": [{"state": "the starting surface", "formula": "Ga₂₄F₇₂", "bonded_neighbours_Å": {"Ga78": "F61 1.71, F7 1.83, F3 1.85, F26 1.97, F21 2.09"}, "bonds_that_tie_it_to_the_surface_Å": {"Ga78": [1.83, 1.85, 1.97, 2.09]}, "bader_charges_e": {"Ga78": 2.18}, "gap_eV": {"r²SCAN+rVV10": 4.3, "HSE06-D3(BJ)": 5.83}, "band_edges_from_the_vacuum_eV": {"r²SCAN+rVV10": {"highest_filled": -9.67, "lowest_empty": -5.37}, "HSE06-D3(BJ)": {"highest_filled": -10.86, "lowest_empty": -5.03}}, "dipole_e_Å": -0.21, "positions_Å": "F3 10.85 13.20 14.42; F7 8.50 12.63 12.60; F21 9.53 10.95 14.22; F26 8.63 14.87 13.99; F61 8.07 12.76 15.72; Ga78 9.02 12.97 14.32"}, {"state": "the surface with 2 CH₃ on its Ga atom and 2 F fewer", "formula": "Ga₂₄C₂H₆F₇₀", "other_starts_relaxed_by_dft_lie_higher_by_eV": [0.11, 0.35, 0.35, 0.44, 0.46, 0.47, 0.52], "bonded_neighbours_Å": {"Ga76": "C95 1.93, C99 1.93, F37 1.98, F25 2.01"}, "bonds_that_tie_it_to_the_surface_Å": {"Ga76": [1.98, 2.01]}, "ligands'_bonds_to_metal_atoms_Å": ["CH₃: C95–Ga76 1.93", "CH₃: C99–Ga76 1.93"], "rise_from_its_starting_place_Å": 1.36, "bader_charges_e": {"Ga76": 1.53, "C95": -0.41, "C99": -0.41, "sum over the ligands": -0.67}, "gap_eV": {"r²SCAN+rVV10": 2.91, "HSE06-D3(BJ)": 3.85}, "dipole_e_Å": 0.44}, {"state": "the surface with 3 CH₃ on its Ga atom and 3 F fewer", "formula": "Ga₂₄C₃H₉F₆₉", "other_starts_relaxed_by_dft_lie_higher_by_eV": [0.08], "bonded_neighbours_Å": {"Ga75": "C94 1.91, C102 1.92, F3 1.97"}, "bonds_that_tie_it_to_the_surface_Å": {"Ga75": [1.97]}, "ligands'_bonds_to_metal_atoms_Å": ["CH₃: C94–Ga75 1.91", "CH₃: C98–Ga75 2.65, C98–Ga89 1.96", "CH₃: C102–Ga75 1.92"], "rise_from_its_starting_place_Å": 1.78, "bader_charges_e": {"Ga75": 1.42, "C94": -0.43, "C98": -0.46, "C102": -0.42, "sum over the ligands": -0.92}, "gap_eV": {"r²SCAN+rVV10": 3.38, "HSE06-D3(BJ)": 4.31}, "band_edges_from_the_vacuum_eV": {"r²SCAN+rVV10": {"highest_filled": -7.63, "lowest_empty": -4.26}, "HSE06-D3(BJ)": {"highest_filled": -8.2, "lowest_empty": -3.89}}, "dipole_e_Å": 0.63, "positions_Å": "F3 11.08 13.00 14.58; Ga75 10.28 13.96 16.10; Ga89 7.43 15.92 13.10; C94 11.50 15.41 16.40; H95 12.44 15.00 16.76; H96 11.67 15.95 15.47; H97 11.10 16.10 17.13; C98 8.50 15.19 14.58; H99 7.87 14.46 15.08; H100 8.80 16.02 15.21; H101 9.35 14.74 14.07; C102 9.10 12.60 16.78; H103 8.34 13.02 17.44; H104 8.63 12.09 15.94; H105 9.68 11.87 17.33"}, {"state": "CH₄", "formula": "CH₄", "bonded_neighbours_Å": {"H1": "C2 1.09"}, "bader_charges_e": {"H1": -0.01, "C2": 0.02}}, {"state": "HF", "formula": "HF", "bonded_neighbours_Å": {"H1": "F2 0.92"}, "bader_charges_e": {"H1": 0.72, "F2": -0.72}}, {"state": "the surface without its Ga atom and 3 F", "formula": "Ga₂₃F₆₉", "other_starts_relaxed_by_dft_lie_higher_by_eV": [0.23, 0.3, 0.41, 0.44], "bonded_neighbours_Å": {"F7": "Ga89 1.86, Ga78 1.90", "Ga89": "F20 1.72, F7 1.86, F27 1.88, F69 1.89, F19 1.99", "F20": "Ga89 1.72", "Ga85": "F19 1.84, F14 1.89, F2 1.89, F27 1.91, F42 1.91, F36 1.92", "F58": "Ga88 1.86, Ga91 2.01", "Ga88": "F58 1.86, F56 1.89, F51 1.90, F52 1.90, F45 1.91, F43 1.96", "Ga92": "F10 1.86, F34 1.87, F14 1.88, F21 1.88, F68 1.89, F35 1.91", "Ga91": "F3 1.72, F35 1.82, F56 1.90, F9 1.92, F58 2.01"}, "gap_eV": {"r²SCAN+rVV10": 4.92, "HSE06-D3(BJ)": 6.46}, "dipole_e_Å": 0.08, "positions_Å": "F7 -3.28 12.75 12.70; F20 -2.81 10.22 14.37; F58 -3.28 16.38 13.69; Ga85 0.28 12.53 12.82; Ga88 -4.76 16.15 12.58; Ga89 -2.33 11.18 13.03; Ga91 -2.24 17.69 12.59; Ga92 -0.26 15.35 10.89"}, {"state": "Ga(CH₃)₃", "formula": "GaC₃H₉", "bonded_neighbours_Å": {"Ga1": "C2 1.96, C10 1.96, C6 1.96"}, "bader_charges_e": {"Ga1": 1.31, "C2": -0.41, "C6": -0.41, "C10": -0.41}, "homo_lumo_gap_eV": {"r²SCAN+rVV10": 5.42, "HSE06-D3(BJ)": 6.16}, "positions_Å": "Ga1 8.74 8.61 8.42; C2 7.16 9.17 7.39; H3 6.91 10.22 7.52; H4 7.32 8.97 6.33; H5 6.30 8.57 7.69; C6 9.43 6.78 8.24; H7 9.49 6.30 9.21; H8 8.82 6.16 7.58; H9 10.44 6.81 7.84; C10 9.66 9.84 9.65; H11 10.71 9.93 9.37; H12 9.22 10.83 9.66; H13 9.63 9.44 10.66"}, {"state": "GaF₃", "formula": "GaF₃", "bonded_neighbours_Å": {"Ga1": "F4 1.72, F2 1.72, F3 1.72"}, "bader_charges_e": {"Ga1": 2.07, "F4": -0.69}}, {"state": "the surface without its Ga atom and 3 F, with its other metal atoms free to change sites", "formula": "Ga₂₃F₆₉", "other_starts_relaxed_by_dft_lie_higher_by_eV": [0.0, 0.36, 0.37, 0.51], "bonded_neighbours_Å": {"F3": "Ga85 1.89, Ga89 1.92", "F7": "Ga89 1.87, Ga78 1.89", "Ga89": "F20 1.72, F7 1.87, F36 1.90, F3 1.92, F69 1.92", "F20": "Ga89 1.72", "F58": "Ga88 1.88, Ga91 1.97", "Ga88": "F58 1.88, F51 1.88, F56 1.90, F45 1.91, F52 1.92, F43 1.93", "Ga79": "F36 1.85, F32 1.90, F48 1.90, F33 1.91, F19 1.94, F27 2.00", "Ga92": "F34 1.86, F10 1.87, F21 1.87, F14 1.88, F68 1.88, F35 1.92"}, "gap_eV": {"r²SCAN+rVV10": 4.79, "HSE06-D3(BJ)": 6.33}, "dipole_e_Å": 0.28}, {"state": "(Ga(CH₃)₃)₂", "formula": "Ga₂C₆H₁₈", "bonded_neighbours_Å": {"Ga1": "C6 1.96, C10 1.96, C19 2.19, C2 2.20", "Ga14": "C23 1.96, C15 1.96, C2 2.19, C19 2.20"}, "bader_charges_e": {"Ga1": 1.32, "Ga14": 1.32, "C23": -0.39}}, {"state": "Al(CH₃)₃", "formula": "AlC₃H₉", "bonded_neighbours_Å": {"Al1": "C2 1.95, C10 1.95, C6 1.95"}, "bader_charges_e": {"Al1": 2.35, "C10": -0.75}}, {"state": "AlF(CH₃)₂", "formula": "AlC₂H₆F", "bonded_neighbours_Å": {"Al1": "F2 1.66, C3 1.94, C7 1.94"}, "bader_charges_e": {"Al1": 2.41, "F2": -0.89, "C7": -0.77}}]}, "run_times": ["r²SCAN+rVV10 relaxation in our DFT code, with the learned potential PET-MAD choosing the steps, 23 runs (92 to 105 atoms): 38 to 981 s each on 16 vCPUs (AMD EPYC, AMD EPYC 9755, Intel Xeon).", "r²SCAN+rVV10 single point in our DFT code, with a search for lower electronic states, 23 runs (92 to 105 atoms): 47 to 199 s each on 16 vCPUs (AMD EPYC, AMD EPYC 9755, Intel Xeon, Intel Xeon 6975P-C).", "search for low forms with the learned potential PET-MAD and D3(BJ), 10 runs (92 to 105 atoms): 1,371 to 5,409 s each on 16 vCPUs (AMD EPYC, Intel Xeon).", "rev-vdW-DF2 single point in our DFT code, with a search for lower electronic states, 5 runs (92 to 105 atoms): 33 to 101 s each on 16 vCPUs (AMD EPYC, AMD EPYC 9755, Intel Xeon).", "RPBE single point in our DFT code, with a search for lower electronic states, 5 runs (92 to 105 atoms): 45 to 85 s each on 16 vCPUs (AMD EPYC, AMD EPYC 9755, Intel Xeon).", "HSE06-D3(BJ) single point in our DFT code, with a search for lower electronic states, 5 runs (92 to 105 atoms): 14 to 23 s each on one H100.", "ωB97M-V single point in our DFT code, with a search for lower electronic states, 5 runs (92 to 105 atoms): 26 to 47 s each on one H100.", "search for a molecule's low forms with the learned potential OrbMol-v2, 7 runs (2 to 25 atoms): 12 to 87 s each on 8 vCPUs (AMD EPYC).", "r²SCAN+rVV10 relaxation of a molecule in our DFT code, with the learned potential OrbMol-v2 choosing the steps, 7 runs (2 to 26 atoms): 12 to 130 s each on 16 vCPUs (AMD EPYC).", "r²SCAN+rVV10 single point of a molecule in our DFT code, with a search for lower electronic states, 6 runs (2 to 13 atoms): 29 to 50 s each on 8 vCPUs (AMD EPYC).", "rev-vdW-DF2 single point of a molecule in our DFT code, with a search for lower electronic states, 6 runs (2 to 13 atoms): 18 to 33 s each on 8 vCPUs (AMD EPYC).", "RPBE single point of a molecule in our DFT code, with a search for lower electronic states, 6 runs (2 to 13 atoms): 9 to 19 s each on 8 vCPUs (AMD EPYC).", "HSE06-D3(BJ) single point of a molecule in our DFT code, with a search for lower electronic states, 5 runs (2 to 13 atoms): 19 to 41 s each on 8 vCPUs (AMD EPYC).", "ωB97M-V single point of a molecule in our DFT code, with a search for lower electronic states, 3 runs (2 to 5 atoms): 61 to 72 s each on 8 vCPUs (AMD EPYC).", "HSE06-D3(BJ) single point of a molecule in our DFT code, with a search for lower electronic states, 2 runs (13 to 26 atoms): 10 to 14 s each on one H200.", "ωB97M-V single point of a molecule in our DFT code, with a search for lower electronic states, 4 runs (10 to 26 atoms): 19 s each on one H200.", "r²SCAN+rVV10 single point of a molecule in our DFT code, with a search for lower electronic states (26 atoms): 44 s on 16 vCPUs (AMD EPYC).", "rev-vdW-DF2 single point of a molecule in our DFT code, with a search for lower electronic states (26 atoms): 25 s on 16 vCPUs (AMD EPYC).", "RPBE single point of a molecule in our DFT code, with a search for lower electronic states (26 atoms): 14 s on 16 vCPUs (AMD EPYC).", "a run of our DFT code that needed more memory, 2 runs (10 to 13 atoms): 31 to 49 s each on 8 vCPUs (AMD EPYC)."]}